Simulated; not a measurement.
{"reaction": "MnI → Mn + I", "what": "Loss of I from manganese monoiodide as a radical, in the gas", "about": "Each species is calculated as one uncharged molecule in vacuum, in its lowest form found, whatever its form in a real solid, liquid or vapour. Molecules are chosen to fill series, and some have never been made.", "series": ["Loss of I from MI as a radical, in the gas", "Loss of X from MnX as a radical, in the gas", "Loss of I from MnIₙ as a radical, in the gas"], "method": {"program": "The DFT code, in Gaussian basis sets, with all electrons and scalar relativity (X2C).", "structures": "Shapes, conformers and spins were searched with the learned potential OrbMol-v2. The lowest few of each spin were then relaxed in PBE0-D3(BJ), which also gave the harmonic vibrations. That used x2c-TZVPPall on C and H, and the energies' basis on other atoms.", "energies": "Single points on those structures, each with a search for lower electronic states, in x2c-TZVPPall (quadruple zeta from K on) with added diffuse functions, and with no counterpoise correction. Open shells are unrestricted, and so is a singlet where that lowers it. Each species has the spin that is lowest in ωB97M-V, which is the main method. ωB97M(2) is a double hybrid. Its second-order term can fail badly for a partly filled d shell, above all in the first row.", "CCSD(T)": "On restricted Hartree–Fock orbitals, in x2c-TZVPPall, plus MP2's change on going to x2c-QZVPPall with added diffuse functions. Hf to Hg instead have cc-pwCVTZ-PP and cc-pwCVQZ-PP, with core potentials. The valence is correlated, with any shells just under it, and the rest is frozen. It isn't extrapolated to a complete basis.", "thermal_terms": "An ideal gas at 1 bar, of rigid rotors with PBE0-D3(BJ)'s unscaled harmonic vibrations. The entropy of modes under about 100 cm⁻¹ is damped by Grimme's formula. Only one conformer counts, so entropies and free energies of floppy molecules are rough. All the methods share these terms, and the spin–orbit shift.", "charges_and_bond_orders": "Intrinsic charges and spin populations come from the DFT code's own form of intrinsic atomic orbitals, and bond orders are Wiberg–Mayer indices in similar orbitals.", "spin_orbit_coupling": "Its shift is that of self-consistent two-component PBE0, in a triple-zeta basis with spin–orbit core potentials on heavy atoms. A light degenerate radical has its first-order lowering instead, and a free F, Cl or Br atom has its hydride's shift plus that lowering (an atom's from the DFT code's built-in PBE atom)."}, "check_against_measurements": "On 30 measured transition metals' bond enthalpies (nearly all to F, Cl or methyl, and none of them to Zr or Hf), ωB97M-V is off by a mean of 18 kJ/mol (4.8%), and passes the marks that were set beforehand. Its changes between like molecules are 23% off, and 47 of the 49 clear ones have the right sign. The other methods' mean errors are PBE0-D3(BJ) 3.7%, r²SCAN-D4 6.2%, ωB97M(2) 5.3%, CCSD(T) 3.8% on 25. CCSD(T)'s leaves out 1 case with a free Cu atom or opposed spins, withheld by a rule made after this check showed that such values can be far off.", "check_of_the_search": "Of 139 random reactions that were searched again, with 2.5 times the effort and other random starts, 0 of 263 species and 2 of 32 saddles came out over 4 kJ/mol lower. The largest fall in a barrier was 41 kJ/mol (13%). The reaction enthalpies moved by a mean of 0.1 kJ/mol (0.04%). That leaves out 1 whose repeat hadn't ended.", "products_less_reactants": {"enthalpy_at_298_K_kJ_per_mol": {"ωB97M-V": 189.2, "PBE0-D3(BJ)": 243.6, "r²SCAN-D4": 269.2, "ωB97M(2)": 225.7, "CCSD(T)": 209.5}, "agreement": "The 5 values agree on its sign. They span 80 kJ/mol, or 42% of ωB97M-V's.", "its_parts_kJ_per_mol": {"ωB97M-V electronic energy": 219.9, "spin–orbit shift": -31.7, "PBE0-D3(BJ) zero-point energy": -1.4, "heating to 298 K": 2.4}, "PBE0-D3(BJ)_entropy_at_298_K_J_per_mol_K": 81, "ωB97M-V_Gibbs_energy_at_1_bar_kJ_per_mol": {"298 K": 165, "500 K": 148, "700 K": 131}, "D3(BJ)_dispersion's_part_of_PBE0's_value_kJ_per_mol": 3.9}, "the_broken_bond_in_PBE0-D3(BJ)": {"ligand": "I", "distances_Å": {"Mn–I": 2.593}, "bond_order": 0.6, "relaxed_force_constant_N_per_m": 124, "ligand's_intrinsic_charge_e": -0.74, "ligand's_Bader_charge_e": -0.62, "electronic_energy_to_part_the_unrelaxed_fragments_kJ_per_mol": 273, "their_relaxation_afterwards_kJ_per_mol": {"the rest": 0, "the ligand": 0}}, "ceilings_on_the_rate": {"method": "A rough ceiling, as no path was searched: the equilibrium constant, times the rate at which the two products would rejoin if every collision of hard spheres 5 Å across did so, and at most kT/h. A barrier to rejoining, a change of spin or the need to line up makes the real rate lower, perhaps by powers of ten. It's the forward rate alone, in the high-pressure limit, so a small molecule at a reactor's pressure can be far slower, and a surface far faster. The rates aren't checked against measurements, and an error of 10 kJ/mol changes one 8-fold at 300 °C. The methods share their entropies, whose error can be tenfold too, and isn't in the spread.", "200 °C": {"log10_of_the_rate_per_s": {"ωB97M-V": -6.8, "PBE0-D3(BJ)": -12.8, "r²SCAN-D4": -15.7, "ωB97M(2)": -10.8, "CCSD(T)": -9.1}, "spread_across_methods_in_powers_of_ten": 8.8, "in_ωB97M-V": {"set_by": "the products' parting", "ΔH_kJ_per_mol": 190, "log10_of_the_prefactor_of_exp(−ΔH/RT)_per_s": 14.2}}, "300 °C": {"log10_of_the_rate_per_s": {"ωB97M-V": -3.2, "PBE0-D3(BJ)": -8.1, "r²SCAN-D4": -10.5, "ωB97M(2)": -6.5, "CCSD(T)": -5.0}, "spread_across_methods_in_powers_of_ten": 7.3, "in_ωB97M-V": {"set_by": "the products' parting", "ΔH_kJ_per_mol": 190, "log10_of_the_prefactor_of_exp(−ΔH/RT)_per_s": 14.2}}, "400 °C": {"log10_of_the_rate_per_s": {"ωB97M-V": -0.6, "PBE0-D3(BJ)": -4.9, "r²SCAN-D4": -6.9, "ωB97M(2)": -3.5, "CCSD(T)": -2.2}, "spread_across_methods_in_powers_of_ten": 6.2, "in_ωB97M-V": {"set_by": "the products' parting", "ΔH_kJ_per_mol": 191, "log10_of_the_prefactor_of_exp(−ΔH/RT)_per_s": 14.2}}}, "species": [{"species": "MnI", "name": "manganese monoiodide", "formula": "IMn", "spin": "septet", "⟨S²⟩_in_ωB97M-V": 12.002, "spins_tried": ["singlet", "triplet", "quintet", "septet"], "electronic_energies_of_other_low_spins_over_this_one_kJ_per_mol": {"broken-symmetry quintet (a mixture of spins, with ⟨S²⟩ = 6.77 in ωB97M-V)": {"ωB97M-V": 21.3, "PBE0-D3(BJ)": 63.0, "r²SCAN-D4": 76.7, "ωB97M(2)": 52.8}}, "starts_relaxed": {"by the learned potential": 32, "by DFT, until clearly higher": 4}, "in_PBE0-D3(BJ)": {"bonds_to_the_centre": [{"ligand": "I", "count": 1, "distances_Å": {"Mn–I": 2.593}, "bond_order": 0.6, "relaxed_force_constant_N_per_m": 124, "ligand's_intrinsic_charge_e": -0.74}], "centre's_charge_e": {"intrinsic": 0.74, "Bader": 0.62}, "centre's_intrinsic_spin_population": 5.74, "dipole_moment_D": 2.94, "highest_filled_level_eV": -5.74, "orbital_gap_eV": 3.17, "zero_point_energy_kJ_per_mol": 1.4, "entropy_at_298_K_J_per_mol_K": 273, "strongest_harmonic_infrared_bands_[cm⁻¹,km/mol]": [[234, 38]], "atoms_Å": "Mn 0.000 0.000 0.000; I -1.497 -2.104 -0.239"}}, {"species": "Mn", "name": "manganese atom", "formula": "Mn", "spin": "sextet", "⟨S²⟩_in_ωB97M-V": 8.756, "spins_tried": ["doublet", "quartet", "sextet"], "in_PBE0-D3(BJ)": {"centre's_intrinsic_spin_population": 5.0, "dipole_moment_D": 0.0, "highest_filled_level_eV": -5.1, "orbital_gap_eV": 3.97, "zero_point_energy_kJ_per_mol": 0.0, "entropy_at_298_K_J_per_mol_K": 174, "atoms_Å": "Mn 0.000 0.000 0.000"}}, {"species": "I", "name": "iodine atom", "formula": "I", "smiles": "[I]", "spin": "doublet", "⟨S²⟩_in_ωB97M-V": 0.753}], "run_times": ["search over shapes, conformers and spins, with the learned potential OrbMol-v2 (2 atoms): 8 s on 4 vCPUs (Intel Xeon).", "PBE0-D3(BJ) relaxations and vibrations, in the DFT code, 3 runs (1 to 2 atoms): 6 to 314 s each on 4 vCPUs (AMD EPYC).", "single points in four functionals, with PBE0's charges and bond orders, in the DFT code, 4 runs (1 to 2 atoms): 7 to 97 s each on 4 vCPUs (AMD EPYC).", "PBE0 single points without and with spin–orbit coupling, in the DFT code, 3 runs (1 to 2 atoms): 4 to 32 s each on 4 vCPUs (AMD EPYC).", "CCSD(T) in a triple-zeta basis, and MP2 in a quadruple-zeta one, in the DFT code, 3 runs (1 to 2 atoms): 5 to 24 s each on 4 vCPUs (AMD EPYC).", "PBE0-D3(BJ) single points of the two unrelaxed fragments, in the DFT code (1 atoms): 8 s on 4 vCPUs (AMD EPYC)."]}